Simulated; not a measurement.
{"material": "amorphous Ti₀.₆Hf₀.₄O₂ on Ge", "family": "amorphous insulators on silicon, germanium and other cubic channels", "design": {"channel": "Ge", "host": "Ti", "guest": "Hf", "share": 0.4, "nitrogen": 0}, "what": "band alignment of amorphous Ti₀.₆Hf₀.₄O₂ and Ge(001), as the mean of 10 stacks", "method": "A stack is periodic, with two abrupt interfaces on Ge(001), and has no native oxide, interlayer, hydrogen or fixed charge. The insulator has just enough extra anions to take the electrons of the faces' cut bonds. The insulator was melted and quenched between the faces by the learned potential PET-MAD, with every mass set to 25 u, under restraints that keep the channel whole, its back bonds free of anions, the anions apart and the film unpolarised. Then r²SCAN relaxed it for up to about eight steps at one k-point, with the channel's inner planes held, and lined up the two sides by the potentials at their atoms. The insulator's edges are medians over 6 cells of the glass alone, which PET-MAD quenched and r²SCAN relaxed. They are from PBE0 with 1/ε∞ of exact exchange, in one snapshot of PET-MAD's zero-point and 300 K vibrations. The channel's edges are HSE06's at r²SCAN's lattice, with the valence edge raised as spin–orbit coupling raises r²SCAN's. The code is our DFT code, but for the channel's lattice and spin–orbit shift and the glass's ε∞, which are VASP's. The optical permittivity is from r²SCAN in VASP.", "check_against_measurements": {"summary": "This method failed its check, against internal photoemission from one group on 12 channels and photoemission from seven groups on silicon. Between channels, a change in the insulator's conduction edge over the channel's valence edge was 0.68 eV off (root mean square), where 0.5 was allowed and predicting no change gives 0.70. A change of insulator was 0.69 eV off for electrons, against 0.64, and 0.87 for holes, against 0.92. Without silica, both were about twice as far off as predicting no change. Against internal photoemission, the conduction edges of insulators other than silica lay 0.5 eV too low on silicon, on average, and 0.5 eV too high on germanium. Barriers for holes were 0.7 eV too high on average, and Al₂O₃'s and HfO₂'s on silicon 0.9 to 2.3 eV too high. Nine of the alloy channels weren't compared, SiGe among them. The channel's gap, which the barrier for electrons subtracts, is unchecked, as are the density, the permittivity and the bonds.", "properties": {}}, "caveats": ["The potential feels no long-range field, and it sets where the ions near the interface end up, and so the interface's dipole. Melting eight pairs again in r²SCAN moved their mean barriers by up to 0.7 eV, and the standard errors leave that out.", "A stack has a gap if r²SCAN gives it over 0.3 eV at its one k-point. The others are averaged in, and the mean is unsound if they are the majority.", "By our own rule, a cell is partly crystallised if its cations' strongest Bragg peak is over half a perfect crystal's. Glassy ones have 0.15 to 0.4 of it, and some lie between.", "The hybrid's gaps of these glasses can miss those of real films by about 2 eV either way. Silica's is 9.9 eV against a measured 8.9 (Afanas'ev and Stesmans, 2000)."], "percent_of_stacks_with_a_gap": 100.0, "channel_gap_ev": 0.618, "values": {"electron_barrier_ev": 1.535, "hole_barrier_ev": 2.761, "insulator_gap_ev": 4.914, "density_g_cm3": 5.607, "optical_permittivity": 4.509}, "standard_errors_of_sampling": {"electron_barrier_ev": 0.116, "hole_barrier_ev": 0.099, "insulator_gap_ev": 0.087, "density_g_cm3": 0.078, "optical_permittivity": 0.066}, "standard_deviation_between_stacks_ev": 0.299, "with_the_glass_edges_from": {"r2scan": {"electron_barrier_ev": 0.897, "hole_barrier_ev": 2.061}, "hse06": {"electron_barrier_ev": 1.438, "hole_barrier_ev": 2.729}, "dielectric_dependent_pbe0_at_rest": {"electron_barrier_ev": 1.705, "hole_barrier_ev": 2.958}}, "partly_crystallised_but_counted_with_the_rest": {"stacks": "0 of 10", "cells_of_the_glass": "0 of 6"}, "definitions": "The barrier for holes is the channel's valence edge less the insulator's, and that for electrons is the insulator's conduction edge less the channel's. By our own rule, the glass's valence edge passes over one filled level for every 20 anions, which in oxides usually puts it 0.2 to 0.7 eV under the highest, and with nitrogen can put it further. Its conduction edge passes over up to as many empty levels that are spread over fewer than ten atoms.", "run_times": ["r²SCAN and HSE06 on the channel's crystal in our DFT code (8 atoms): 44 s on 16 vCPUs (Intel Xeon).", "melt, quench and vibrations of the glass with PET-MAD, 6 runs (105 atoms): 894 to 1,101 s each on 4 vCPUs (Intel Xeon).", "r²SCAN relaxation of the glass in our DFT code, 6 runs (105 atoms): 194 to 494 s each on 16 vCPUs (AMD EPYC).", "levels of the glass in our DFT code, once with HSE06 and twice with dielectric-dependent PBE0, 6 runs (105 atoms): 345 to 821 s each on 16 vCPUs (AMD EPYC, Intel Xeon).", "melt and quench of the insulator on the channel with PET-MAD, 10 runs (224 atoms): 819 to 1,244 s each on 16 vCPUs (AMD EPYC, Intel Xeon).", "r²SCAN relaxation of the stack in our DFT code, 10 runs (224 atoms): 231 to 688 s each on 16 vCPUs (AMD EPYC, Intel Xeon)."]}